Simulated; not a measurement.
{"formula": "C12H8Cl2N2", "space_group": "P2_1/c", "property": "orbital make-up of the electronic states", "method": {"name": "r²SCAN+rVV10, with Löwdin's projections of the states", "program": "our DFT code", "known_error": "In our tests on 61 crystals, our DFT code and VASP agreed within 0.05 eV on a centre and 1 point on a share nine times in ten, but another choice of orbitals often changes a share by 10 to 60% of itself, and typically moves a centre by 0.1 eV, or by 0.3 for an early metal's d and 0.7 for a metal's p."}, "notes": ["Our DFT code projects the states on free atoms' orbitals, made orthogonal by Löwdin's method, and our own script averages over energy, so counts and shares are approximate.", "A shell's centre is the mean energy of the middle 80% of its filled states, over all its element's atoms, and its marks are the means around their 10% and 90% points. Its count includes its share of the bonds, so a formally empty shell has one too.", "Energies are from the valence-band top, and states are counted down to −12 eV. A shell may have gaps between its marks, so its centre is a mean and needn't be a level. Weight in a distant band can pull a mark far out, and the centre too.", "The shares of the highest filled and the lowest empty state are means over any states that are degenerate with them. Those within 0.3 eV can differ, since a flatter band nearby can outweigh that state.", "The rest of the states lies in shells that aren't named, such as most elements' outer s, or in no orbital, as between the atoms.", "The remaining notes are on the crystal's structure and ground state.", "In a crystal of molecules, the gap in r²SCAN+rVV10 was typically 35 to 45% narrower than by G₀W₀ in our tests."], "caution": "Some of these results are doubtful; see the notes after them.", "values": {"filled_shells": {"C 2p": {"electrons_per_atom": 2.8, "centre_eV": -4.94, "lower_mark_eV": -9.7, "upper_mark_eV": -1.1}, "H 1s": {"electrons_per_atom": 0.7, "centre_eV": -5.95, "lower_mark_eV": -10.1, "upper_mark_eV": -3.3}, "N 2p": {"electrons_per_atom": 3.2, "centre_eV": -4.06, "lower_mark_eV": -8.5, "upper_mark_eV": 0.0}, "Cl 3p": {"electrons_per_atom": 5.1, "centre_eV": -3.35, "lower_mark_eV": -6.8, "upper_mark_eV": -1.6}}, "shares_within_0.3_eV_of_the_valence_band_top_percent": {"N 2p": 43, "C 2p": 37, "Cl 3p": 7, "H 1s": 1, "the rest": 12}, "shares_within_0.3_eV_of_the_conduction_band_bottom_percent": {"C 2p": 48, "N 2p": 46, "Cl 3p": 3, "the rest": 3}, "shares_of_the_highest_filled_state_percent": {"N 2p": 68, "C 2p": 12, "H 1s": 1, "the rest": 20}, "shares_of_the_lowest_empty_state_percent": {"C 2p": 52, "N 2p": 42, "Cl 3p": 3, "the rest": 3}}, "structure": {"cell": {"a": 9.725, "b": 4.637, "c": 11.246, "beta": 90.89}, "sites": [["C", "4e", 0.114, 0.1435, 0.3604], ["C", "4e", 0.1287, 0.2368, 0.4785], ["C", "4e", 0.2024, 0.5623, 0.8161], ["C", "4e", 0.2324, 0.1184, 0.5508], ["C", "4e", 0.3066, 0.6725, 0.8893], ["C", "4e", 0.3222, 0.5858, 0.0068], ["H", "4e", 0.0338, 0.2331, 0.3037], ["H", "4e", 0.1917, 0.6346, 0.7247], ["H", "4e", 0.2426, 0.19, 0.6422], ["H", "4e", 0.4034, 0.6757, 0.0623], ["N", "4e", 0.0458, 0.0546, 0.0332], ["Cl", "4e", 0.419, 0.5758, 0.3312]], "relaxed_in": "r²SCAN+rVV10", "starting_structure": "a measured one from the Crystallography Open Database"}, "ground_state": {"method": "r²SCAN+rVV10", "program": "our DFT code", "energy_above_hull_meV_per_atom": 385, "magnetic_order": "none"}, "notes_on_the_results": {"notes": ["What a shell has below the lowest energy that is counted, as in the 2s bands of N, O and F, is left out, so its count can be short. That limit may run through a band here, so the marks and centres of H 1s may depend on it."]}, "run_times": {"this_property": ["Our DFT code, r²SCAN+rVV10 single point with density of states (48 atoms, 54 k-points, 360-point k-mesh for the density of states): 60 s on 16 vCPUs (AMD EPYC)."]}}